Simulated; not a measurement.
{"formula": "Ni5Ga2Al", "space_group": "I4/mmm", "property": "plasma frequency and Fermi velocity", "method": {"name": "r²SCAN", "program": "The DFT code and BoltzTraP2 26.3.1", "known_error": "In our tests on 28 metals, its plasma frequencies missed the measured ones by 13% in the median and were mostly too high, most of all in the magnets Fe and FeSn, at 1.7 and 2.6 times the measured."}, "notes": ["BoltzTraP2 interpolated the bands from 212 irreducible k-points. The sums over the Fermi surface are at 300 K, without spin–orbit coupling. The plasma frequency is Drude's, unscreened. All electrons are taken to have one mean free path λ, which isn't calculated. Correlations that make electrons heavier are left out."], "structure": {"cell": {"a": 3.718, "c": 13.259}, "sites": [["Ni", "2a", 0, 0, 0], ["Ni", "8g", 0, 0.5, 0.1258], ["Ga", "4e", 0, 0, 0.2463], ["Al", "2b", 0, 0, 0.5]], "relaxed_in": "r²SCAN", "starting_structure": "a calculated one from the Alexandria database"}, "values": {"plasma_frequency_eV": 4.68, "rms_fermi_velocity_1e5_m_per_s": 4.38, "resistivity_times_mean_free_path_1e-16_ohm_m2": 10.8, "lowest_plasma_frequency_eV": 4.12, "highest_plasma_frequency_eV": 5.65, "resistivity_times_mean_free_path_along_best_axis_1e-16_ohm_m2": 8.48, "resistivity_times_mean_free_path_along_worst_axis_1e-16_ohm_m2": 12.6}, "ground_state": {"method": "r²SCAN", "program": "dft", "energy_above_hull_meV_per_atom": 58, "magnetic_order": "none"}, "notes_on_the_results": {"notes": ["The plasma frequency is 4.12 eV in the ab plane and 5.65 along c, with a root mean square of 4.68. On their own k-mesh, these sums have 0.50 states per eV and atom at the Fermi level.", "The resistivity times λ is 12.6 × 10⁻¹⁶ Ω m² in the ab plane and 8.48 along c, with a harmonic mean of 10.8.", "The remaining notes are on the crystal's structure and ground state.", "Another structure of this formula, one from OQMD in space group Cmmm, lies 45 meV per atom below the crystal."]}, "run_times": {"this_property": ["r²SCAN single point with band energies, 2 runs (8 atoms, 512 k-points): 7 s (bands at 87 k-points) and 11 s (bands at 212 k-points) on 4 vCPUs (AMD EPYC).", "r²SCAN single point with band energies (8 atoms, 512 k-points, bands at 320 k-points): 22 s on 16 vCPUs (Intel Xeon).", "BoltzTraP2, band interpolation and Boltzmann transport, 2 runs (8 atoms, 7 bands): 7 s (87 irreducible k-points) and 9 s (212 irreducible k-points) on 4 vCPUs (AMD EPYC).", "Together these used 8.1 vCPU-minutes."]}}